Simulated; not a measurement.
{"formula": "BaYAuTeSe2", "space_group": "Cmcm", "property": "surface energy and band edges", "of": {"face": "(0 0 1)", "termination": "half a plane of BaAuTe, with Se at 2.18 Å beneath it as cut"}, "method": {"name": "r²SCAN+rVV10 on a slab, with HSE06 for the band edges that are marked so", "program": "dft", "known_error": "In our tests on ten faces, ionisation energies were on average 0.4 eV off in HSE06 and 0.8 in r²SCAN, and up to 1.1 and 1.7 too low (MgO), and seven faces' affinities 0.3 and 0.4 eV off on average, and up to 0.9 and 1.2; the surface energy is untested."}, "notes": ["The band edges are the crystal's own, and leave out the face's states in the gap.", "The cut leaves half of one plane on each side, and a face that ends in a whole plane can have very different values.", "The cut breaks 6.4 Ba–Se (3.35 Å), 3.2 Au–Se (2.62 Å) and 3.2 Y–Te (3.08 Å) bonds per nm², besides 6.4 Y–Au (3.53 Å) and 3.2 Ba–Se (3.98 Å) contacts, for the two new faces together.", "The slab is bare and stoichiometric. A learned potential (PET-OMat) chose its cut and starting positions, from which r²SCAN+rVV10 relaxed it, with its middle held. A reconstruction may have been missed.", "The values leave out spin–orbit coupling.", "The remaining notes are on the crystal's structure and ground state.", "Without spin–orbit coupling, a narrow gap in r²SCAN+rVV10 of a compound of Sb, Te, Hg or Tl can be too wide as well as too narrow."], "structure": {"cell": {"a": 4.258, "b": 14.599, "c": 11.135}, "sites": [["Ba", "4c", 0, 0.2262, 0.25], ["Y", "4a", 0, 0, 0], ["Au", "4c", 0, 0.5312, 0.25], ["Te", "4c", 0, 0.91, 0.25], ["Se", "8f", 0, 0.3692, 0.5547]], "relaxed_in": "r²SCAN+rVV10", "starting_structure": "a calculated one from the Open Quantum Materials Database", "slab": {"atoms": 48, "thickness_A": 22.3, "surface_cell": {"a": 4.26, "b": 14.6, "gamma": 90.0}}}, "values": {"surface_energy_J_per_m2": 0.6, "ionisation_energy_eV": 4.92, "electron_affinity_eV": 3.76, "ionisation_energy_hse06_eV": 5.13, "electron_affinity_hse06_eV": 3.57, "gap_at_face_eV": 0.6, "filled_surface_states_above_valence_top_eV": 0.56, "tensile_surface_stress_averaged_over_directions_N_per_m": 0.0, "outer_atoms_move_out_from_slab_middle_A": {"Ba": -0.76, "Te": 0.54, "Au": -0.48}}, "ground_state": {"method": "r²SCAN+rVV10", "program": "dft", "energy_above_hull_meV_per_atom": 96, "magnetic_order": "none"}, "run_times": {"this_property": ["The learned potential PET-OMat, first guess at the structure, which DFT may not use (12 atoms): 10 s on 4 vCPUs (AMD EPYC).", "The learned potential PET-OMat, screening and relaxations of candidate slabs, 3 runs (at most 128 atoms): from 39 s (1 face) to 8.5 min (14 faces) on 16 vCPUs (AMD EPYC), summing to 10 min.", "r²SCAN+rVV10 relaxation in a fixed cell, 6 runs (cell with vacuum): from 35 s (24 atoms, 8 k-points, 5 steps) to 2.5 min (48 atoms, 12 k-points, 5 steps) on 16 vCPUs (Intel Xeon), summing to 7.5 min.", "r²SCAN+rVV10 single point, 8 runs: from 12 s (24 atoms, 21 k-points, cell with vacuum) to 2.7 min (72 atoms, 6 k-points, cell with vacuum) on 16 vCPUs, summing to 6.8 min.", "r²SCAN+rVV10 single point, 4 runs: from 25 s (12 atoms, 48 k-points) to 62 s (24 atoms, 8 k-points, cell with vacuum) on 4 vCPUs (Intel Xeon), summing to 2.9 min.", "r²SCAN+rVV10 single point with band energies, 3 runs (cell with vacuum): from 35 s (36 atoms, 21 k-points, bands at 21 k-points) to 3.0 min (48 atoms, 14 k-points, bands at 21 k-points) on 16 vCPUs, summing to 6.5 min.", "r²SCAN+rVV10 single point with band energies, 2 runs (12 atoms, bands at 1 k-point): 15 s (24 k-points) and 31 s (81 k-points) on 4 vCPUs (Intel Xeon).", "HSE06 single point with band energies, 2 runs (12 atoms, 81 k-points, bands at 1 k-point): 37 to 53 s each on 16 vCPUs.", "HSE06 single point, 3 runs (cell with vacuum): from 1.9 min (24 atoms, 8 k-points) to 6.2 min (48 atoms, 4 k-points) on 16 vCPUs (Intel Xeon), summing to 12 min.", "Together these used 12 vCPU-hours.", "These runs were for 3 cuts of its faces together."]}}